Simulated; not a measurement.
{"formula": "La6MgZn5", "space_group": "Immm", "property": "Bader charges", "method": {"name": "r²SCAN, with Bader's analysis of the density", "program": "our DFT code", "known_error": "In our tests on over 100 crystals, our DFT code's and VASP's mean charges of an element differed by 0.01 e in the median, and by about 0.3 e at most, in perchlorates, where our DFT code's match a calculation with all the electrons."}, "notes": ["Sites are numbered by element in the order of the structure's list, and are given only where an element's atoms differ by 0.05 e or more.", "A Bader charge is not an oxidation state: in a salt it's usually smaller, and in an alloy it also counts how the atoms share the space.", "Our own script averages the atoms' charges, and gives any maximum of the density on a bond between two like atoms of a non-metal or metalloid to those atoms.", "Electrons between the atoms, as in an electride, count as an atom's unless the density has a maximum there."], "structure": {"cell": {"a": 5.347, "b": 7.574, "c": 16.071}, "sites": [["La", "4g", 0, 0.2665, 0], ["La", "8l", 0, 0.2425, 0.3277], ["Mg", "2b", 0, 0.5, 0.5], ["Zn", "2c", 0.5, 0.5, 0], ["Zn", "4i", 0, 0, 0.1542], ["Zn", "4j", 0.5, 0, 0.3335]], "relaxed_in": "r²SCAN", "starting_structure": "a calculated one from the Alexandria database"}, "values": {"mean_charges_e": {"La": 1.03, "Mg": -0.04, "Zn": -1.23}, "charges_of_unlike_sites_e": {"La1": 0.98, "La2": 1.05, "Zn1": -1.21, "Zn2": -1.27, "Zn3": -1.19}, "mean_basin_volumes_Å3": {"La": 26.8, "Mg": 22.1, "Zn": 28.5}}, "ground_state": {"method": "r²SCAN", "program": "our DFT code", "energy_above_hull_meV_per_atom": 7, "magnetic_order": "none"}, "run_times": {"this_property": ["Our DFT code, r²SCAN single point with Bader charges (12 atoms, 243 k-points): 54 s on 4 vCPUs (AMD EPYC)."]}}